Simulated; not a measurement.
{"property": "hyperfine couplings of a paramagnetic defect, as ESR and ENDOR would see them", "host": "tetragonal SrTiO₃", "formula": "SrTiO3", "defect": "F on a site of O next to Mg on a site of Ti", "symbol": "F_O–Mg_Ti", "charge": 0, "spin_S": "1/2", "lies_on": "site 1 of O's 2 kinds (4 Sr and 2 Ti at a mean 2.49 Å in the crystal)", "method": "Every coupling is calculated by DFT, and not measured, in the plane-wave PAW program VASP 6.6.1 (a patched build), with the tensors as in Szász, Hornos, Marsman and Gali (Phys. Rev. B 88, 075202). Each is under its method's name: the screened hybrid HSE06; DD-PBE0, an unscreened hybrid with a share of 1/ε∞ = 0.177 of exact exchange (with ε∞ from r²SCAN in our DFT code); the meta-GGA r²SCAN; or the GGA PBEsol. With less exact exchange a trapped carrier tends to spread further. The cell has 130 sites, on r²SCAN's lattice from our DFT code, with the Γ point alone, a cutoff of 405 eV and the PAW files F, Mg_pv, O, Sr_sv_GW and Ti_sv. The starting structure and the spin came from an earlier search over sites, shapes and spins, in r²SCAN and HSE06 in our DFT code. HSE06 relaxed it at that spin, aiming at forces under 0.05 eV/Å. Each method was then made self-consistent at that one structure and spin, from HSE06's orbitals. The contact term includes VASP's perturbative term for the core's polarisation at F, O and Ti, which VASP finds with a GGA's potential in every method. It leaves out the frozen core's polarisation at Mg and Sr. The calculation is scalar-relativistic, with no spin–orbit coupling, and so has no g shift and no orbital term. It has no vibrations either. Nuclear spins, moments and abundances are from EasySpin's table, after Stone (IAEA INDC(NDS)-0658 and 0650).", "lab_check": "For nuclei other than transition-metal guests' own, the method passed its check against 73 measured couplings of 45 centres: HSE06's median error in a coupling's size was 7%, with 65 within 30%. DD-PBE0's was 7%, r²SCAN's 10% and PBEsol's 19%. HSE06's median error in 16 measured quadrupole couplings' sizes was 8%, and 58 of 71 centres had the point group of their source's model. Signs weren't checked, and many of the measured values were read from abstracts or from others' tables. Another 8 measured centres have no finished calculation.", "known_error": "In tests in HSE06 on a few centres, the largest coupling of the atom with the most spin changed by up to 7% in a cell twice as large (5 centres, in SiC, AlN, Si₃N₄ and HfO₂), by up to 3% with a higher cutoff and finer grids (9 centres), and by under 1% when relaxed further (10). In the first two of those tests, weaker couplings changed by up to 11% and 6%. All of those were at the Γ point. For five more centres in smaller cells of InGaZnO₄, In₂O₃ and ZnO, three of them at a mean-value point, the higher cutoff and finer grids changed none by over 4%. In narrower gaps the spin reaches further, and the errors are larger: for Se⁺ in Si, in PBEsol, 512 sites on a mesh changed the nearest Si's coupling by about 20%, and a weaker one by over a factor of two. Each PAW file was tested on a few small radicals or free ions, against all-electron X2C in PySCF in the same functional, with the coupling's operator by our own code. Each isotope below has VASP's error in a for the worst test with s-like spin, and for the worst with pure p or d spin, whose a comes from polarisation alone, where there was such a test. Those errors are percentages of the all-electron HSE06 value, and a positive one lies on the side away from zero. With p or d spin, much of r²SCAN's and PBEsol's difference from HSE06 in a is this error in the core's treatment, so b and the atoms' spins compare the functionals more fairly. The field gradients weren't tested in that way. Quadrupole couplings of B, Zn, Ga, Ge and In may be somewhat off. Searching 61 defects again, with three times the random moves, found a lower state at 7 of their 183 stable charges (4%).", "definitions": "Couplings are for H = S·A·I, with the state's whole spin S, and include the sign of the isotope's magnetic moment. The isotropic part a is the contact term. The axial part b is half of the dipolar principal value of largest size, so an axial tensor has a + 2b along its axis and a − b across it. At g = 2, 28.0 MHz splits a line by 1 mT. Vzz is the electric field gradient's principal value of largest size, and η is |Vxx − Vyy|/|Vzz|. In the methods other than HSE06, b and Vzz are from the principal values whose axes lie nearest to HSE06's. An atom's spin is the net spin, in electrons, of all the space that is nearer to it than to any other atom, so a vacancy's is shared among its neighbours. The parts by angular momentum are those within its PAW sphere, which misses much of a diffuse orbital and can take in some of a neighbour's. Places are in Å from the defect's middle. They and the axes are in the Cartesian frame of the primitive cell below. A small v is a vacancy.", "notes": ["In the search this charge was never the lowest, at any Fermi level in the gap, so it would be seen only out of equilibrium, as after light or irradiation.", "A list of an atom's neighbours stops at twelve, so more can lie within its range of lengths.", "In the search for starts, HSE06's perfect cell of this host gained energy by distorting, so some of the distortion here may be the host's own."], "structure_in_HSE06": {"in_words": "One Mg lies on a 6-fold site of Ti, with 5 O at 1.99 to 2.04 Å and 1 F at 2.02 Å. One F lies on a 6-fold site of O, with 1 Mg at 2.02 Å, 1 Ti at 2.13 Å, 2 Sr at 2.63 Å and 4 O at 2.71 to 2.75 Å. Those two atoms are 2.02 Å apart.", "atoms_as_element_x_y_z_spin": ["Mg 0.06 0.05 -1.00 0.00", "F -0.06 -0.05 1.00 0.00", "O -1.37 -1.34 -1.08 0.00", "O 0.19 0.16 -3.00 0.00", "O 1.52 -1.34 -0.89 0.03", "O -1.26 1.57 -0.93 0.05", "O 1.52 1.47 -0.80 0.74", "Ti 0.12 0.13 3.12 0.00", "Sr -2.69 0.11 1.06 0.00", "Sr 0.09 -2.68 1.06 0.00", "O -1.29 -1.32 3.06 0.00", "O -1.30 1.42 2.92 0.00", "O 1.45 -1.30 2.89 0.00", "O 1.43 1.43 2.78 0.00", "Sr 0.08 2.90 1.11 0.00", "Sr 2.90 0.09 1.10 0.00", "Sr 0.09 -2.64 -2.85 0.00", "Sr -2.66 0.11 -2.86 0.00", "Sr 2.88 0.11 -2.88 0.00", "Sr 0.09 2.88 -2.88 0.00", "O -2.59 -2.63 1.01 0.00"]}, "spin_on_all_atoms_by_element": {"HSE06": {"F": 0.0, "Mg": 0.0, "O": 1.06, "Sr": -0.01, "Ti": -0.05}, "DD-PBE0": {"F": 0.0, "Mg": 0.0, "O": 1.07, "Sr": -0.01, "Ti": -0.05}, "r²SCAN": {"F": 0.0, "Mg": 0.0, "O": 1.08, "Sr": -0.01, "Ti": -0.06}, "PBEsol": {"F": 0.0, "Mg": 0.0, "O": 1.07, "Sr": -0.01, "Ti": -0.06}}, "isotopes": {"¹⁹F": {"I": "1/2", "γ/2π_MHz/T": 40.078, "natural_abundance_percent": 100.0, "tests_on_radicals": {"with s-like spin": {"all_electron_a_in_HSE06_MHz": 999, "VASP's_error_percent": {"HSE06": -1, "r²SCAN": 7, "PBEsol": 0}}, "with pure p spin": {"all_electron_a_in_HSE06_MHz": 153, "VASP's_error_percent": {"HSE06": 32, "r²SCAN": 205, "PBEsol": 59}}, "VASP's_error_in_b_in_HSE06_percent": 1}}, "²⁵Mg": {"I": "5/2", "γ/2π_MHz/T": -2.608, "Q_barn": 0.199, "natural_abundance_percent": 10.0, "tests_on_radicals": {"with s-like spin": {"all_electron_a_in_HSE06_MHz": -177, "VASP's_error_percent": {"HSE06": 0, "r²SCAN": -6, "PBEsol": 0}}, "VASP's_error_in_b_in_HSE06_percent": 1}}, "¹⁷O": {"I": "5/2", "γ/2π_MHz/T": -5.774, "Q_barn": -0.0256, "natural_abundance_percent": 0.038, "tests_on_radicals": {"with s-like spin": {"all_electron_a_in_HSE06_MHz": -275, "VASP's_error_percent": {"HSE06": 3, "r²SCAN": 15, "PBEsol": 6}}, "with pure p spin": {"all_electron_a_in_HSE06_MHz": -58.8, "VASP's_error_percent": {"HSE06": 5, "r²SCAN": 69, "PBEsol": 19}}, "VASP's_error_in_b_in_HSE06_percent": 2}}, "⁴⁷Ti": {"I": "5/2", "γ/2π_MHz/T": -2.404, "Q_barn": 0.302, "natural_abundance_percent": 7.44, "tests_on_radicals": {"with pure d spin": {"all_electron_a_in_HSE06_MHz": 54.8, "VASP's_error_percent": {"HSE06": 21, "r²SCAN": -7}}, "with s-like spin": {"all_electron_a_in_HSE06_MHz": -40.1, "VASP's_error_percent": {"HSE06": -18, "r²SCAN": 28, "PBEsol": -20}}, "VASP's_error_in_b_in_HSE06_percent": 6}}, "⁸⁷Sr": {"I": "9/2", "γ/2π_MHz/T": -1.851, "Q_barn": 0.305, "natural_abundance_percent": 7.0, "tests_on_radicals": {"with s-like spin": {"all_electron_a_in_HSE06_MHz": -405, "VASP's_error_percent": {"HSE06": -2, "r²SCAN": 24, "PBEsol": -1}}, "VASP's_error_in_b_in_HSE06_percent": 8}}}, "about_the_shells": "No symmetry was imposed on the runs. The approximate point group has those of the crystal's operations that keep the nearby atoms within 0.07 Å (0.2 Å in a flexible network, if its bonds match), and the main spins and their couplings within 15%, in HSE06 or on a mesh if one was run. Spins and tensors are averaged over it, since the supercell and its k-point often have less symmetry than the defect. Where they split like nuclei by more than that, the group found is too low. A shell is the nuclei of one element that lie about as far from the defect's middle and whose principal values match within about 5% of the largest, by symmetry or by chance. Its values are their mean, and its place, neighbours and axis are those of one of them. Only the defect's own atoms, those with the most spin and the most strongly coupled are given, and none that lies nearly as close to the defect's image in the next cell. The values are for one frozen structure, whose spin can be gathered on fewer atoms than ESR finds. A real centre that hops or tunnels between like distortions shows their average, and one on another of the host's sites may differ.", "approximate_point_group": "C1", "shells": [{"nucleus": "¹⁹F", "count": 1, "role": "the defect's own", "place_Å": "-0.06 -0.05 1.00", "from_the_nearest_atom_with_the_most_spin_Å": 2.84, "neighbours": "1 Mg at 2.02 Å, 1 Ti at 2.13 Å and 2 Sr at 2.63 Å", "spin_on_each_atom": {"HSE06": -0.001, "DD-PBE0": -0.001, "r²SCAN": -0.001, "PBEsol": -0.001}, "isotropic_a_MHz": {"HSE06": -6.93, "DD-PBE0": -6.55, "r²SCAN": -7.5, "PBEsol": -5.57}, "core's_part_of_a_in_HSE06_MHz": 0.5, "axial_b_MHz": {"HSE06": 1.68, "DD-PBE0": 1.58, "r²SCAN": 1.13, "PBEsol": 1.08}, "principal_values_in_HSE06_MHz": [-8.72, -8.5, -3.57], "axis_of_b_in_HSE06": "-0.51 -0.54 0.67"}, {"nucleus": "²⁵Mg", "count": 1, "role": "the defect's own", "place_Å": "0.06 0.05 -1.00", "from_the_nearest_atom_with_the_most_spin_Å": 2.04, "neighbours": "5 O at 1.99 to 2.04 Å and 1 F at 2.02 Å", "spin_on_each_atom": {"HSE06": -0.004, "DD-PBE0": -0.004, "r²SCAN": -0.004, "PBEsol": -0.003}, "spin_in_its_sphere_in_HSE06": {"s": -0.001, "p": -0.001, "d": -0.001}, "isotropic_a_MHz": {"HSE06": 2.28, "DD-PBE0": 2.11, "r²SCAN": 1.95, "PBEsol": 1.59}, "axial_b_MHz": {"HSE06": -0.27, "DD-PBE0": -0.24, "r²SCAN": -0.18, "PBEsol": -0.15}, "principal_values_in_HSE06_MHz": [2.56, 2.52, 1.75], "axis_of_b_in_HSE06": "0.71 0.70 0.09", "quadrupole_coupling_eQVzz/h_MHz": {"HSE06": 3.88, "DD-PBE0": 3.91, "r²SCAN": 4.28, "PBEsol": 4.18}, "η_in_HSE06": 0.63}, {"nucleus": "¹⁷O", "count": 1, "role": "the one with the most spin in HSE06", "place_Å": "1.52 1.47 -0.80", "neighbours": "1 Ti at 2.02 Å, 1 Mg at 2.04 Å and 3 Sr at 2.72 to 2.83 Å", "spin_on_each_atom": {"HSE06": 0.74, "DD-PBE0": 0.669, "r²SCAN": 0.574, "PBEsol": 0.427}, "spin_in_its_sphere_in_HSE06": {"s": 0.01, "p": 0.598}, "isotropic_a_MHz": {"HSE06": -38.6, "DD-PBE0": -31.3, "r²SCAN": -65.4, "PBEsol": -15.1}, "core's_part_of_a_in_HSE06_MHz": 94.4, "axial_b_MHz": {"HSE06": -110, "DD-PBE0": -100, "r²SCAN": -86.5, "PBEsol": -62.0}, "principal_values_in_HSE06_MHz": [-259, 72.3, 71.2], "axis_of_b_in_HSE06": "0.78 -0.62 -0.01", "quadrupole_coupling_eQVzz/h_MHz": {"HSE06": -13.6, "DD-PBE0": -12.2, "r²SCAN": -10.1, "PBEsol": -6.89}, "η_in_HSE06": 0.11}, {"nucleus": "¹⁷O", "count": 1, "place_Å": "4.09 1.42 -0.95", "from_the_nearest_atom_with_the_most_spin_Å": 2.57, "neighbours": "2 Ti at 1.92 to 2.07 Å and 2 Sr at 2.62 to 2.72 Å", "spin_on_each_atom": {"HSE06": 0.142, "DD-PBE0": 0.159, "r²SCAN": 0.157, "PBEsol": 0.149}, "spin_in_its_sphere_in_HSE06": {"s": 0.003, "p": 0.127}, "isotropic_a_MHz": {"HSE06": -19.3, "DD-PBE0": -16.4, "r²SCAN": -24.1, "PBEsol": -9.3}, "core's_part_of_a_in_HSE06_MHz": 20.7, "axial_b_MHz": {"HSE06": -23.7, "DD-PBE0": -26.0, "r²SCAN": -25.4, "PBEsol": -22.7}, "principal_values_in_HSE06_MHz": [-66.6, 4.66, 4.14], "axis_of_b_in_HSE06": "0.94 0.35 -0.07", "quadrupole_coupling_eQVzz/h_MHz": {"HSE06": -2.68, "DD-PBE0": -2.85, "r²SCAN": -2.61, "PBEsol": -2.21}, "η_in_HSE06": 0.58}, {"nucleus": "¹⁷O", "count": 1, "place_Å": "1.40 4.14 -0.95", "from_the_nearest_atom_with_the_most_spin_Å": 2.68, "neighbours": "2 Ti at 1.93 to 2.00 Å and 2 Sr at 2.65 to 2.74 Å", "spin_on_each_atom": {"HSE06": 0.058, "DD-PBE0": 0.066, "r²SCAN": 0.073, "PBEsol": 0.075}, "spin_in_its_sphere_in_HSE06": {"s": 0.002, "p": 0.054}, "isotropic_a_MHz": {"HSE06": -9.11, "DD-PBE0": -7.69, "r²SCAN": -11.4, "PBEsol": -4.73}, "core's_part_of_a_in_HSE06_MHz": 8.75, "axial_b_MHz": {"HSE06": -10.2, "DD-PBE0": -11.2, "r²SCAN": -12.1, "PBEsol": -11.8}, "principal_values_in_HSE06_MHz": [-29.5, 1.24, 0.92], "axis_of_b_in_HSE06": "0.30 0.95 -0.08", "quadrupole_coupling_eQVzz/h_MHz": {"HSE06": -1.62, "DD-PBE0": -1.55, "r²SCAN": -1.43, "PBEsol": -1.19}, "η_in_HSE06": 0.65}, {"nucleus": "¹⁷O", "count": 1, "place_Å": "-1.26 1.57 -0.93", "from_the_nearest_atom_with_the_most_spin_Å": 2.78, "neighbours": "1 Ti at 1.84 Å, 1 Mg at 2.01 Å and 4 Sr at 2.72 to 2.85 Å", "spin_on_each_atom": {"HSE06": 0.048, "DD-PBE0": 0.056, "r²SCAN": 0.064, "PBEsol": 0.065}, "spin_in_its_sphere_in_HSE06": {"s": 0.002, "p": 0.044}, "isotropic_a_MHz": {"HSE06": -9.43, "DD-PBE0": -8.49, "r²SCAN": -11.9, "PBEsol": -5.5}, "core's_part_of_a_in_HSE06_MHz": 7.15, "axial_b_MHz": {"HSE06": -8.43, "DD-PBE0": -9.65, "r²SCAN": -10.7, "PBEsol": -10.2}, "principal_values_in_HSE06_MHz": [-26.3, -1.1, -0.91], "axis_of_b_in_HSE06": "0.98 0.21 0.03", "quadrupole_coupling_eQVzz/h_MHz": {"HSE06": -1.02, "DD-PBE0": -1.18, "r²SCAN": -1.31, "PBEsol": -1.4}, "η_in_HSE06": 0.26}, {"nucleus": "⁴⁷Ti", "count": 1, "place_Å": "2.91 2.93 -0.87", "from_the_nearest_atom_with_the_most_spin_Å": 2.02, "neighbours": "6 O at 1.85 to 2.09 Å", "spin_on_each_atom": {"HSE06": -0.032, "DD-PBE0": -0.031, "r²SCAN": -0.03, "PBEsol": -0.022}, "spin_in_its_sphere_in_HSE06": {"s": -0.002, "p": -0.004, "d": -0.031}, "isotropic_a_MHz": {"HSE06": 3.85, "DD-PBE0": 3.46, "r²SCAN": 4.75, "PBEsol": 2.44}, "core's_part_of_a_in_HSE06_MHz": -1.57, "axial_b_MHz": {"HSE06": -0.28, "DD-PBE0": -0.25, "r²SCAN": -0.25, "PBEsol": -0.12}, "principal_values_in_HSE06_MHz": [4.26, 4.0, 3.28], "axis_of_b_in_HSE06": "0.06 0.06 1.00", "quadrupole_coupling_eQVzz/h_MHz": {"HSE06": 15.7, "DD-PBE0": 16.0, "r²SCAN": 17.1, "PBEsol": 17.5}, "η_in_HSE06": 0.23}, {"nucleus": "⁸⁷Sr", "count": 1, "place_Å": "2.90 0.09 1.10", "from_the_nearest_atom_with_the_most_spin_Å": 2.72, "neighbours": "11 O at 2.61 to 2.92 Å and 1 F at 2.97 Å", "spin_on_each_atom": {"HSE06": -0.002, "DD-PBE0": -0.002, "r²SCAN": -0.002, "PBEsol": -0.001}, "spin_in_its_sphere_in_HSE06": {"s": -0.002, "d": -0.001}, "isotropic_a_MHz": {"HSE06": 3.48, "DD-PBE0": 3.52, "r²SCAN": 3.78, "PBEsol": 2.27}, "axial_b_MHz": {"HSE06": -0.43, "DD-PBE0": -0.36, "r²SCAN": -0.28, "PBEsol": -0.18}, "principal_values_in_HSE06_MHz": [3.99, 3.81, 2.63], "axis_of_b_in_HSE06": "0.78 -0.40 0.47", "quadrupole_coupling_eQVzz/h_MHz": {"HSE06": -12.7, "DD-PBE0": -11.6, "r²SCAN": -10.9, "PBEsol": -9.29}, "η_in_HSE06": 0.55}], "agreement_between_methods": {"about": "Each is against HSE06. The overlap is 1 − Σ|s − s′|/Σ(|s| + |s′|) over all atoms, and is 1 where their spins are the same. The counts and the mean are over the shells above that have a principal value of 5 MHz or more in HSE06, and the mean is of the changes' sizes, in the principal value whose axis lies nearest to that of HSE06's largest.", "DD-PBE0": {"overlap_of_the_atoms'_spins": 0.93, "shells_with_the_same_sign_of_a": "5 of 5", "same_strongest_shell": true, "mean_change_in_the_largest_principal_value_percent": 5}, "r²SCAN": {"overlap_of_the_atoms'_spins": 0.84, "shells_with_the_same_sign_of_a": "5 of 5", "same_strongest_shell": true, "mean_change_in_the_largest_principal_value_percent": 14}, "PBEsol": {"overlap_of_the_atoms'_spins": 0.71, "shells_with_the_same_sign_of_a": "5 of 5", "same_strongest_shell": true, "mean_change_in_the_largest_principal_value_percent": 18}}, "host_crystal": {"space_group": "I4/mcm", "primitive_cell_Å": ["-5.5178 0.0000 0.0000", "0.0000 -5.5178 0.0000", "2.7589 2.7589 3.9129"], "supercell_matrix": [[-2, 1, 0], [-1, -1, 1], [2, 1, 3]], "nearest_image_Å": 12.3}, "run_times": ["a rough start in PBEsol or PBEsol+U, an HSE06 relaxation, and the couplings in HSE06 and then in the three other methods, in VASP (130 atoms): 4,734 s on 16 vCPUs (AMD EPYC)."]}